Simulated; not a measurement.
{"material": "amorphous Si₀.₆Dy₀.₄O₁.₅₄N₀.₁₇ on GaN", "family": "amorphous insulators on GaN and silicon carbide", "design": {"channel": "GaN", "host": "Si", "guest": "Dy", "share": 0.4, "nitrogen": 0.1}, "what": "one periodic stack of amorphous Si₀.₆Dy₀.₄O₁.₅₄N₀.₁₇ and GaN(0001), with two interfaces", "formula": "Dy17Ga120H18N129O73Si26", "method": "Quenched from the melt with the learned potential PET-MAD, and partly relaxed in r²SCAN (our DFT code) with the channel's inner planes held. The barriers use this stack's line-up, HSE06 edges for the channel, and dielectric-dependent PBE0 edges for the vibrating glass. The channel is two mirrored halves, whose backs are capped with hydrogen and face each other across a gap.", "check_against_measurements": {"summary": "Barriers for holes were compared with 18 photoemission values from three groups, mostly of simple oxides on GaN. A change of insulator within one group's values was 0.63 eV off, against 1.03 eV for predicting no change, but among the metal oxides alone it was hardly better than predicting no change. Barriers for electrons failed the same check (1.6 eV off, no better than no change), and oxynitrides, the interface's own dipole and the other properties are unchecked.", "properties": {"barrier for holes": {"bar": "missed, with an error in a change of 0.63 eV, where 0.5 was allowed and predicting no change gives 1.03", "least_change_taken_as_resolved": "0.65 eV"}}, "failed": {"barrier for electrons": "an error in a change of 1.63 eV, against a bar of 0.50 and 1.60 for predicting no change"}}, "known_limit": "Against 12 measured cases on GaN and SiC, ten of this method's conduction edges were within about 0.8 eV, as often high as low. MgO's was about 3 eV too low, and that of an oxide of Al and Ti 1.5 eV too high. So a change in the barrier for electrons between insulators was no better than predicting none. Where our DFT code holds a lanthanide's 4f shell in the core, it uses pslibrary's PAW files with an added f projector. That projector was set by agreement with VASP, so a repeat in VASP isn't wholly independent.", "caveats": ["The learned potential treated Dy as Y. DFT has Dy with its 4f shell in the core, so the edges leave out any 4f levels.", "By our own rule, a cell is partly crystallised if its cations' strongest Bragg peak is over half a perfect crystal's. Glassy ones have 0.15 to 0.4 of it, and some lie between.", "The hybrid's gaps of these glasses can miss those of real films by about 2 eV either way. Silica's is 9.9 eV against a measured 8.9 (Afanas'ev and Stesmans, 2000), and MgO's barriers on GaN are 2.3 eV for holes and 0.1 for electrons, against a measured 1.2 and 2.8 (Supardan and colleagues, 2019)."], "against_photoemission": "This very pair wasn't compared. In the check's SiO₂ on GaN, the barrier for holes is within 0.1 eV of the median of 2 series of measurements (whose values span 1.2 eV). Nitrogen moves the valence edge, and this design may miss by another amount.", "quench_ps": 13.8, "partly_crystallised": false, "strongest_bragg_peak_of_the_cations": 0.24, "barriers_ev": {"electrons": 2.951, "holes": 0.618}, "r2scan_gap_at_one_k_point_ev": 1.059, "largest_force_left_ev_angstrom": 0.106, "structure_from_learned_potential": {"lattice_angstrom": [[9.567, 5.524, 0.0], [-9.567, 5.524, 0.0], [0.0, 0.0, 47.252]], "sites_fractional": [["Ga", 0.9954, 0.5019, 0.5947], ["Ga", 0.1691, 0.8378, 0.5872], ["Ga", 0.0042, 0.0085, 0.5933], ["Ga", 0.1738, 0.3432, 0.5913], ["Ga", 0.3329, 0.6712, 0.595], ["Ga", 0.3395, 0.175, 0.5961], ["Ga", 0.5037, 0.5076, 0.5925], ["Ga", 0.6712, 0.8341, 0.5945], ["Ga", 0.5078, 0.0048, 0.5979], ["Ga", 0.6677, 0.3377, 0.5911], ["Ga", 0.8399, 0.6751, 0.5953], ["Ga", 0.8371, 0.1723, 0.5931], ["N", 0.1647, 0.668, 0.5802], ["N", 0.3397, 0.0052, 0.5823], ["N", 0.1726, 0.1725, 0.5801], ["N", 0.3398, 0.5118, 0.5791], ["N", 0.5035, 0.8374, 0.5822], ["N", 0.5005, 0.3379, 0.579], ["N", 0.6743, 0.6721, 0.5797], ["N", 0.8342, 0.0027, 0.5806], ["N", 0.6668, 0.1685, 0.5806], ["N", 0.8348, 0.5065, 0.58], ["N", 0.004, 0.841, 0.5797], ["N", 0.0028, 0.3401, 0.5798], ["Ga", 0.1664, 0.6648, 0.5384], ["Ga", 0.3367, 0.0031, 0.5391], ["Ga", 0.168, 0.1672, 0.5389], ["Ga", 0.3348, 0.5019, 0.5384], ["Ga", 0.5007, 0.834, 0.54], ["Ga", 0.4995, 0.3339, 0.5385], ["Ga", 0.6677, 0.6673, 0.5389], ["Ga", 0.8329, 0.9999, 0.539], ["Ga", 0.6663, 0.1662, 0.5391], ["Ga", 0.8339, 0.5013, 0.5389], ["Ga", 0.9985, 0.8337, 0.5381], ["Ga", 0.0, 0.3342, 0.5387], ["N", 0.0, 0.5, 0.5253], ["N", 0.1667, 0.8333, 0.5253], ["N", 0.0, 0.0, 0.5253], ["N", 0.1667, 0.3333, 0.5253], ["N", 0.3333, 0.6667, 0.5253], ["N", 0.3333, 0.1667, 0.5253], ["N", 0.5, 0.5, 0.5253], ["N", 0.6667, 0.8333, 0.5253], ["N", 0.5, 0.0, 0.5253], ["N", 0.6667, 0.3333, 0.5253], ["N", 0.8333, 0.6667, 0.5253], ["N", 0.8333, 0.1667, 0.5253], ["Ga", 0.0, 0.5, 0.4839], ["Ga", 0.1667, 0.8333, 0.4839], ["Ga", 0.0, 0.0, 0.4839], ["Ga", 0.1667, 0.3333, 0.4839], ["Ga", 0.3333, 0.6667, 0.4839], ["Ga", 0.3333, 0.1667, 0.4839], ["Ga", 0.5, 0.5, 0.4839], ["Ga", 0.6667, 0.8333, 0.4839], ["Ga", 0.5, 0.0, 0.4839], ["Ga", 0.6667, 0.3333, 0.4839], ["Ga", 0.8333, 0.6667, 0.4839], ["Ga", 0.8333, 0.1667, 0.4839], ["N", 0.1667, 0.6667, 0.4703], ["N", 0.3333, 1.0, 0.4703], ["N", 0.1667, 0.1667, 0.4703], ["N", 0.3333, 0.5, 0.4703], ["N", 0.5, 0.8333, 0.4703], ["N", 0.5, 0.3333, 0.4703], ["N", 0.6667, 0.6667, 0.4703], ["N", 0.8333, 1.0, 0.4703], ["N", 0.6667, 0.1667, 0.4703], ["N", 0.8333, 0.5, 0.4703], ["N", 0.0, 0.8333, 0.4703], ["N", 1.0, 0.3333, 0.4703], ["Ga", 0.1667, 0.6667, 0.4289], ["Ga", 0.3333, 1.0, 0.4289], ["Ga", 0.1667, 0.1667, 0.4289], ["Ga", 0.3333, 0.5, 0.4289], ["Ga", 0.5, 0.8333, 0.4289], ["Ga", 0.5, 0.3333, 0.4289], ["Ga", 0.6667, 0.6667, 0.4289], ["Ga", 0.8333, 1.0, 0.4289], ["Ga", 0.6667, 0.1667, 0.4289], ["Ga", 0.8333, 0.5, 0.4289], ["Ga", 0.0, 0.8333, 0.4289], ["Ga", 1.0, 0.3333, 0.4289], ["N", 0.0, 0.5, 0.4154], ["N", 0.1667, 0.8333, 0.4154], ["N", 0.0, 0.0, 0.4154], ["N", 0.1667, 0.3333, 0.4154], ["N", 0.3333, 0.6667, 0.4154], ["N", 0.3333, 0.1667, 0.4154], ["N", 0.5, 0.5, 0.4154], ["N", 0.6667, 0.8333, 0.4154], ["N", 0.5, 0.0, 0.4154], ["N", 0.6667, 0.3333, 0.4154], ["N", 0.8333, 0.6667, 0.4154], ["N", 0.8333, 0.1667, 0.4154], ["Ga", 0.0, 0.5, 0.3739], ["Ga", 0.1667, 0.8333, 0.3739], ["Ga", 0.0, 0.0, 0.3739], ["Ga", 0.1667, 0.3333, 0.3739], ["Ga", 0.3333, 0.6667, 0.3739], ["Ga", 0.3333, 0.1667, 0.3739], ["Ga", 0.5, 0.5, 0.3739], ["Ga", 0.6667, 0.8333, 0.3739], ["Ga", 0.5, 0.0, 0.3739], ["Ga", 0.6667, 0.3333, 0.3739], ["Ga", 0.8333, 0.6667, 0.3739], ["Ga", 0.8333, 0.1667, 0.3739], ["N", 0.1667, 0.6667, 0.3604], ["N", 0.3333, 1.0, 0.3604], ["N", 0.1667, 0.1667, 0.3604], ["N", 0.3333, 0.5, 0.3604], ["N", 0.5, 0.8333, 0.3604], ["N", 0.5, 0.3333, 0.3604], ["N", 0.6667, 0.6667, 0.3604], ["N", 0.8333, 1.0, 0.3604], ["N", 0.6667, 0.1667, 0.3604], ["N", 0.8333, 0.5, 0.3604], ["N", 0.0, 0.8333, 0.3604], ["N", 1.0, 0.3333, 0.3604], ["H", 0.3333, 1.0, 0.3388], ["H", 0.1667, 0.1667, 0.3388], ["H", 0.3333, 0.5, 0.3388], ["H", 0.5, 0.8333, 0.3388], ["H", 0.6667, 0.6667, 0.3388], ["H", 0.6667, 0.1667, 0.3388], ["H", 0.8333, 0.5, 0.3388], ["H", 0.0, 0.8333, 0.3388], ["H", 1.0, 0.3333, 0.3388], ["Ga", 0.0024, 0.4995, 0.0004], ["Ga", 0.168, 0.8283, 0.0025], ["Ga", 0.9972, 0.9937, 0.9977], ["Ga", 0.1731, 0.3324, 0.9979], ["Ga", 0.3345, 0.663, 0.0024], ["Ga", 0.3371, 0.1644, 0.9958], ["Ga", 0.5035, 0.4998, 0.0014], ["Ga", 0.6675, 0.8333, 0.0017], ["Ga", 0.4984, 0.997, 0.0061], ["Ga", 0.6662, 0.3407, 0.9967], ["Ga", 0.8391, 0.6622, 0.0021], ["Ga", 0.8357, 0.1653, 0.0065], ["N", 0.1682, 0.6633, 0.0159], ["N", 0.3333, 0.9979, 0.0141], ["N", 0.1664, 0.1591, 0.0112], ["N", 0.3371, 0.499, 0.0145], ["N", 0.5013, 0.8325, 0.0149], ["N", 0.4983, 0.3297, 0.0134], ["N", 0.6725, 0.6691, 0.0142], ["N", 0.8372, 0.0001, 0.0146], ["N", 0.6671, 0.1687, 0.011], ["N", 0.8344, 0.4923, 0.0148], ["N", 0.0026, 0.8332, 0.0137], ["N", 0.0037, 0.331, 0.0131], ["Ga", 0.1666, 0.6662, 0.056], ["Ga", 0.3316, 0.0006, 0.0555], ["Ga", 0.167, 0.1654, 0.0532], ["Ga", 0.3338, 0.4992, 0.0552], ["Ga", 0.4998, 0.8318, 0.0563], ["Ga", 0.4991, 0.3321, 0.0543], ["Ga", 0.6672, 0.6662, 0.0553], ["Ga", 0.8349, 0.9988, 0.0559], ["Ga", 0.6668, 0.1692, 0.0556], ["Ga", 0.8335, 0.4985, 0.0552], ["Ga", 0.0001, 0.8338, 0.055], ["Ga", 0.0033, 0.3355, 0.0552], ["N", 0.0, 0.5, 0.0685], ["N", 0.1667, 0.8333, 0.0685], ["N", 0.0, 0.0, 0.0685], ["N", 0.1667, 0.3333, 0.0685], ["N", 0.3333, 0.6667, 0.0685], ["N", 0.3333, 0.1667, 0.0685], ["N", 0.5, 0.5, 0.0685], ["N", 0.6667, 0.8333, 0.0685], ["N", 0.5, 0.0, 0.0685], ["N", 0.6667, 0.3333, 0.0685], ["N", 0.8333, 0.6667, 0.0685], ["N", 0.8333, 0.1667, 0.0685], ["Ga", 0.0, 0.5, 0.1099], ["Ga", 0.1667, 0.8333, 0.1099], ["Ga", 0.0, 0.0, 0.1099], ["Ga", 0.1667, 0.3333, 0.1099], ["Ga", 0.3333, 0.6667, 0.1099], ["Ga", 0.3333, 0.1667, 0.1099], ["Ga", 0.5, 0.5, 0.1099], ["Ga", 0.6667, 0.8333, 0.1099], ["Ga", 0.5, 0.0, 0.1099], ["Ga", 0.6667, 0.3333, 0.1099], ["Ga", 0.8333, 0.6667, 0.1099], ["Ga", 0.8333, 0.1667, 0.1099], ["N", 0.1667, 0.6667, 0.1235], ["N", 0.3333, 1.0, 0.1235], ["N", 0.1667, 0.1667, 0.1235], ["N", 0.3333, 0.5, 0.1235], ["N", 0.5, 0.8333, 0.1235], ["N", 0.5, 0.3333, 0.1235], ["N", 0.6667, 0.6667, 0.1235], ["N", 0.8333, 1.0, 0.1235], ["N", 0.6667, 0.1667, 0.1235], ["N", 0.8333, 0.5, 0.1235], ["N", 0.0, 0.8333, 0.1235], ["N", 1.0, 0.3333, 0.1235], ["Ga", 0.1667, 0.6667, 0.1649], ["Ga", 0.3333, 1.0, 0.1649], ["Ga", 0.1667, 0.1667, 0.1649], ["Ga", 0.3333, 0.5, 0.1649], ["Ga", 0.5, 0.8333, 0.1649], ["Ga", 0.5, 0.3333, 0.1649], ["Ga", 0.6667, 0.6667, 0.1649], ["Ga", 0.8333, 1.0, 0.1649], ["Ga", 0.6667, 0.1667, 0.1649], ["Ga", 0.8333, 0.5, 0.1649], ["Ga", 0.0, 0.8333, 0.1649], ["Ga", 1.0, 0.3333, 0.1649], ["N", 0.0, 0.5, 0.1784], ["N", 0.1667, 0.8333, 0.1784], ["N", 0.0, 0.0, 0.1784], ["N", 0.1667, 0.3333, 0.1784], ["N", 0.3333, 0.6667, 0.1784], ["N", 0.3333, 0.1667, 0.1784], ["N", 0.5, 0.5, 0.1784], ["N", 0.6667, 0.8333, 0.1784], ["N", 0.5, 0.0, 0.1784], ["N", 0.6667, 0.3333, 0.1784], ["N", 0.8333, 0.6667, 0.1784], ["N", 0.8333, 0.1667, 0.1784], ["Ga", 0.0, 0.5, 0.2199], ["Ga", 0.1667, 0.8333, 0.2199], ["Ga", 0.0, 0.0, 0.2199], ["Ga", 0.1667, 0.3333, 0.2199], ["Ga", 0.3333, 0.6667, 0.2199], ["Ga", 0.3333, 0.1667, 0.2199], ["Ga", 0.5, 0.5, 0.2199], ["Ga", 0.6667, 0.8333, 0.2199], ["Ga", 0.5, 0.0, 0.2199], ["Ga", 0.6667, 0.3333, 0.2199], ["Ga", 0.8333, 0.6667, 0.2199], ["Ga", 0.8333, 0.1667, 0.2199], ["N", 0.1667, 0.6667, 0.2334], ["N", 0.3333, 1.0, 0.2334], ["N", 0.1667, 0.1667, 0.2334], ["N", 0.3333, 0.5, 0.2334], ["N", 0.5, 0.8333, 0.2334], ["N", 0.5, 0.3333, 0.2334], ["N", 0.6667, 0.6667, 0.2334], ["N", 0.8333, 1.0, 0.2334], ["N", 0.6667, 0.1667, 0.2334], ["N", 0.8333, 0.5, 0.2334], ["N", 0.0, 0.8333, 0.2334], ["N", 1.0, 0.3333, 0.2334], ["H", 0.3333, 1.0, 0.255], ["H", 0.1667, 0.1667, 0.255], ["H", 0.3333, 0.5, 0.255], ["H", 0.5, 0.8333, 0.255], ["H", 0.6667, 0.6667, 0.255], ["H", 0.6667, 0.1667, 0.255], ["H", 0.8333, 0.5, 0.255], ["H", 0.0, 0.8333, 0.255], ["H", 1.0, 0.3333, 0.255], ["O", 0.6793, 0.8004, 0.6336], ["O", 0.0971, 0.0241, 0.6867], ["N", 0.136, 0.243, 0.7635], ["O", 0.6238, 0.482, 0.9148], ["O", 0.5051, 0.277, 0.7675], ["Si", 0.7236, 0.6776, 0.7925], ["O", 0.7831, 0.9404, 0.9135], ["Si", 0.7382, 0.5726, 0.8894], ["O", 0.3053, 0.9595, 0.6743], ["O", 0.9908, 0.3712, 0.7873], ["O", 0.2678, 0.0266, 0.7254], ["O", 0.3302, 0.678, 0.9639], ["Dy", 0.3273, 0.2758, 0.737], ["Si", 0.1247, 0.9496, 0.8765], ["N", 0.5532, 0.2334, 0.8239], ["O", 0.1848, 0.689, 0.9195], ["O", 0.7978, 0.2192, 0.8399], ["Dy", 0.5617, 0.6252, 0.7156], ["O", 0.4541, 0.7127, 0.8412], ["O", 0.5661, 0.4458, 0.7314], ["O", 0.2096, 0.6287, 0.6963], ["O", 0.6043, 0.5305, 0.8029], ["Si", 0.0729, 0.6498, 0.7083], ["O", 0.0493, 0.518, 0.963], ["O", 0.891, 0.7186, 0.794], ["O", 0.433, 0.0316, 0.783], ["N", 0.3667, 0.2053, 0.6358], ["O", 0.2118, 0.9531, 0.9044], ["O", 0.3467, 0.5893, 0.903], ["O", 0.1853, 0.0985, 0.8614], ["Si", 0.1879, 0.9522, 0.6955], ["Si", 0.1428, 0.7145, 0.8437], ["Dy", 0.5509, 0.5932, 0.8422], ["O", 0.7035, 0.6504, 0.6757], ["Dy", 0.3375, 0.8935, 0.7491], ["O", 0.0664, 0.7804, 0.6931], ["O", 0.1246, 0.7046, 0.7396], ["Dy", 0.9986, 0.5815, 0.7781], ["Si", 0.4345, 0.8416, 0.8481], ["O", 0.0563, 0.2075, 0.8182], ["Si", 0.2585, 0.2675, 0.8711], ["O", 0.3935, 0.8349, 0.8821], ["Dy", 0.8836, 0.8722, 0.6649], ["O", 0.367, 0.1376, 0.9597], ["Si", 0.1379, 0.1663, 0.795], ["O", 0.1489, 0.8385, 0.7821], ["Dy", 0.4102, 0.8241, 0.6667], ["O", 0.5716, 0.9909, 0.84], ["O", 0.303, 0.2614, 0.905], ["Si", 0.0452, 0.3296, 0.7588], ["Si", 0.8634, 0.1782, 0.6637], ["O", 0.4044, 0.7047, 0.7357], ["Si", 0.511, 0.3577, 0.6431], ["O", 0.687, 0.2874, 0.7296], ["Si", 0.6466, 0.3842, 0.7498], ["Si", 0.5933, 0.6564, 0.6522], ["O", 0.0271, 0.2704, 0.6735], ["Si", 0.5414, 0.317, 0.8545], ["O", 0.7205, 0.7106, 0.8786], ["O", 0.1598, 0.6138, 0.868], ["O", 0.7614, 0.8546, 0.7153], ["O", 0.8894, 0.6196, 0.901], ["Dy", 0.0278, 0.3718, 0.8382], ["O", 0.6758, 0.8851, 0.965], ["O", 0.7867, 0.4859, 0.7657], ["O", 0.6523, 0.3498, 0.6304], ["Si", 0.8359, 0.3372, 0.7123], ["Dy", 0.1716, 0.1951, 0.6546], ["N", 0.3235, 0.446, 0.7126], ["Dy", 0.0041, 0.7835, 0.9308], ["O", 0.5167, 0.0007, 0.6371], ["O", 0.5417, 0.5263, 0.963], ["O", 0.0403, 0.5877, 0.8233], ["O", 0.2926, 0.1761, 0.7975], ["O", 0.7928, 0.9905, 0.7624], ["Dy", 0.4094, 0.1446, 0.9159], ["O", 0.9768, 0.5016, 0.6339], ["O", 0.9133, 0.2715, 0.7341], ["Si", 0.8204, 0.884, 0.8847], ["O", 0.8081, 0.02, 0.6751], ["Dy", 0.5305, 0.1431, 0.6717], ["O", 0.8779, 0.7011, 0.6335], ["O", 0.297, 0.8204, 0.8309], ["O", 0.0899, 0.8183, 0.8557], ["O", 0.5562, 0.3556, 0.6761], ["Si", 0.2762, 0.5595, 0.7235], ["Dy", 0.8198, 0.0199, 0.8165], ["Si", 0.0218, 0.8653, 0.7812], ["O", 0.7464, 0.7164, 0.9351], ["O", 0.8288, 0.9745, 0.8586], ["O", 0.9666, 0.8838, 0.75], ["O", 0.8396, 0.1881, 0.631], ["Dy", 0.1363, 0.4849, 0.6556], ["O", 0.1457, 0.4888, 0.7461], ["Dy", 0.361, 0.4485, 0.9313], ["O", 0.511, 0.972, 0.707], ["Si", 0.6295, 0.1594, 0.8461], ["O", 0.1614, 0.7932, 0.9641], ["N", 0.4154, 0.3606, 0.8548], ["Si", 0.1841, 0.6618, 0.9532], ["Si", 0.4443, 0.1723, 0.7954], ["O", 0.157, 0.3318, 0.8681], ["O", 0.013, 0.0203, 0.6319], ["O", 0.7185, 0.792, 0.8132], ["Si", 0.7824, 0.8716, 0.944], ["O", 0.2089, 0.3476, 0.9614], ["N", 0.7669, 0.2264, 0.6846], ["Si", 0.6861, 0.5347, 0.9484], ["O", 0.8467, 0.6252, 0.9644], ["O", 0.6992, 0.713, 0.7596], ["Dy", 0.7231, 0.0383, 0.7172], ["O", 0.2996, 0.6763, 0.6332], ["Si", 0.8136, 0.8703, 0.7476], ["Dy", 0.8121, 0.516, 0.6593], ["O", 0.9743, 0.9035, 0.8925], ["N", 0.9255, 0.5033, 0.7014], ["O", 0.9407, 0.9378, 0.9595], ["N", 0.5643, 0.201, 0.8761], ["O", 0.6613, 0.3772, 0.9594], ["O", 0.1966, 0.3685, 0.6293], ["N", 0.5214, 0.5095, 0.6327], ["Si", 0.2781, 0.6781, 0.8935], ["O", 0.684, 0.4801, 0.8603], ["O", 0.4963, 0.685, 0.6742], ["O", 0.0269, 0.9944, 0.7988]]}, "structure_after_r2scan": {"lattice_angstrom": [[9.567, 5.524, 0.0], [-9.567, 5.524, 0.0], [0.0, 0.0, 47.252]], "sites_fractional": [["Ga", 0.9921, 0.4988, 0.5946], ["Ga", 0.1664, 0.8349, 0.5876], ["Ga", 0.0001, 0.0044, 0.5933], ["Ga", 0.1702, 0.34, 0.5914], ["Ga", 0.3288, 0.6677, 0.5949], ["Ga", 0.3351, 0.1712, 0.5956], ["Ga", 0.5006, 0.5041, 0.5924], ["Ga", 0.6668, 0.8305, 0.5947], ["Ga", 0.5044, 0.0016, 0.598], ["Ga", 0.664, 0.3344, 0.591], ["Ga", 0.8362, 0.6718, 0.5952], ["Ga", 0.8343, 0.1688, 0.5928], ["N", 0.1613, 0.6653, 0.58], ["N", 0.3369, 0.0022, 0.5819], ["N", 0.1683, 0.1693, 0.5799], ["N", 0.3367, 0.5086, 0.5791], ["N", 0.5001, 0.8344, 0.5821], ["N", 0.4977, 0.3353, 0.5787], ["N", 0.6709, 0.6694, 0.5796], ["N", 0.8304, 0.9988, 0.5805], ["N", 0.6643, 0.1659, 0.5805], ["N", 0.8316, 0.5036, 0.5799], ["N", 0.0012, 0.8378, 0.5797], ["N", 0.9998, 0.3373, 0.5796], ["Ga", 0.166, 0.6647, 0.5385], ["Ga", 0.3363, 0.0026, 0.5393], ["Ga", 0.1675, 0.167, 0.539], ["Ga", 0.3345, 0.5017, 0.5386], ["Ga", 0.5004, 0.8338, 0.5402], ["Ga", 0.4993, 0.3338, 0.5384], ["Ga", 0.6675, 0.6671, 0.539], ["Ga", 0.8324, 0.9994, 0.5392], ["Ga", 0.6658, 0.1658, 0.5392], ["Ga", 0.8335, 0.501, 0.539], ["Ga", 0.9985, 0.8336, 0.5383], ["Ga", 0.9999, 0.3341, 0.5388], ["N", 0.0, 0.5, 0.5253], ["N", 0.1667, 0.8333, 0.5253], ["N", 0.0, 0.0, 0.5253], ["N", 0.1667, 0.3333, 0.5253], ["N", 0.3333, 0.6667, 0.5253], ["N", 0.3333, 0.1667, 0.5253], ["N", 0.5, 0.5, 0.5253], ["N", 0.6667, 0.8333, 0.5253], ["N", 0.5, 0.0, 0.5253], ["N", 0.6667, 0.3333, 0.5253], ["N", 0.8333, 0.6667, 0.5253], ["N", 0.8333, 0.1667, 0.5253], ["Ga", 0.0, 0.5, 0.4839], ["Ga", 0.1667, 0.8333, 0.4839], ["Ga", 0.0, 0.0, 0.4839], ["Ga", 0.1667, 0.3333, 0.4839], ["Ga", 0.3333, 0.6667, 0.4839], ["Ga", 0.3333, 0.1667, 0.4839], ["Ga", 0.5, 0.5, 0.4839], ["Ga", 0.6667, 0.8333, 0.4839], ["Ga", 0.5, 0.0, 0.4839], ["Ga", 0.6667, 0.3333, 0.4839], ["Ga", 0.8333, 0.6667, 0.4839], ["Ga", 0.8333, 0.1667, 0.4839], ["N", 0.1667, 0.6667, 0.4703], ["N", 0.3333, 1.0, 0.4703], ["N", 0.1667, 0.1667, 0.4703], ["N", 0.3333, 0.5, 0.4703], ["N", 0.5, 0.8333, 0.4703], ["N", 0.5, 0.3333, 0.4703], ["N", 0.6667, 0.6667, 0.4703], ["N", 0.8333, 1.0, 0.4703], ["N", 0.6667, 0.1667, 0.4703], ["N", 0.8333, 0.5, 0.4703], ["N", 0.0, 0.8333, 0.4703], ["N", 1.0, 0.3333, 0.4703], ["Ga", 0.1667, 0.6667, 0.4289], ["Ga", 0.3333, 1.0, 0.4289], ["Ga", 0.1667, 0.1667, 0.4289], ["Ga", 0.3333, 0.5, 0.4289], ["Ga", 0.5, 0.8333, 0.4289], ["Ga", 0.5, 0.3333, 0.4289], ["Ga", 0.6667, 0.6667, 0.4289], ["Ga", 0.8333, 1.0, 0.4289], ["Ga", 0.6667, 0.1667, 0.4289], ["Ga", 0.8333, 0.5, 0.4289], ["Ga", 0.0, 0.8333, 0.4289], ["Ga", 1.0, 0.3333, 0.4289], ["N", 0.0, 0.5, 0.4154], ["N", 0.1667, 0.8333, 0.4154], ["N", 0.0, 0.0, 0.4154], ["N", 0.1667, 0.3333, 0.4154], ["N", 0.3333, 0.6667, 0.4154], ["N", 0.3333, 0.1667, 0.4154], ["N", 0.5, 0.5, 0.4154], ["N", 0.6667, 0.8333, 0.4154], ["N", 0.5, 0.0, 0.4154], ["N", 0.6667, 0.3333, 0.4154], ["N", 0.8333, 0.6667, 0.4154], ["N", 0.8333, 0.1667, 0.4154], ["Ga", 0.0, 0.5, 0.3739], ["Ga", 0.1667, 0.8333, 0.3739], ["Ga", 0.0, 0.0, 0.3739], ["Ga", 0.1667, 0.3333, 0.3739], ["Ga", 0.3333, 0.6667, 0.3739], ["Ga", 0.3333, 0.1667, 0.3739], ["Ga", 0.5, 0.5, 0.3739], ["Ga", 0.6667, 0.8333, 0.3739], ["Ga", 0.5, 0.0, 0.3739], ["Ga", 0.6667, 0.3333, 0.3739], ["Ga", 0.8333, 0.6667, 0.3739], ["Ga", 0.8333, 0.1667, 0.3739], ["N", 0.1667, 0.6667, 0.3604], ["N", 0.3333, 1.0, 0.3604], ["N", 0.1667, 0.1667, 0.3604], ["N", 0.3333, 0.5, 0.3604], ["N", 0.5, 0.8333, 0.3604], ["N", 0.5, 0.3333, 0.3604], ["N", 0.6667, 0.6667, 0.3604], ["N", 0.8333, 1.0, 0.3604], ["N", 0.6667, 0.1667, 0.3604], ["N", 0.8333, 0.5, 0.3604], ["N", 0.0, 0.8333, 0.3604], ["N", 1.0, 0.3333, 0.3604], ["H", 0.3333, 1.0, 0.3388], ["H", 0.1667, 0.1667, 0.3388], ["H", 0.3333, 0.5, 0.3388], ["H", 0.5, 0.8333, 0.3388], ["H", 0.6667, 0.6667, 0.3388], ["H", 0.6667, 0.1667, 0.3388], ["H", 0.8333, 0.5, 0.3388], ["H", 0.0, 0.8333, 0.3388], ["H", 1.0, 0.3333, 0.3388], ["Ga", 0.0009, 0.4991, 0.0002], ["Ga", 0.1659, 0.8284, 0.0017], ["Ga", 0.9942, 0.9925, 0.997], ["Ga", 0.1719, 0.3318, 0.9973], ["Ga", 0.3325, 0.6634, 0.0018], ["Ga", 0.3355, 0.1638, 0.9952], ["Ga", 0.5005, 0.4993, 0.001], ["Ga", 0.6651, 0.8328, 0.0015], ["Ga", 0.4969, 0.997, 0.0051], ["Ga", 0.6641, 0.3413, 0.9965], ["Ga", 0.8368, 0.6618, 0.0016], ["Ga", 0.8345, 0.1654, 0.006], ["N", 0.1666, 0.6639, 0.0157], ["N", 0.3318, 0.9974, 0.0138], ["N", 0.1642, 0.1581, 0.0109], ["N", 0.3351, 0.4993, 0.0142], ["N", 0.4996, 0.8327, 0.0148], ["N", 0.4964, 0.3296, 0.0133], ["N", 0.6705, 0.6686, 0.0141], ["N", 0.8354, 0.9998, 0.0143], ["N", 0.6658, 0.169, 0.0111], ["N", 0.8332, 0.4929, 0.0146], ["N", 0.0006, 0.8328, 0.0134], ["N", 0.0029, 0.3312, 0.0129], ["Ga", 0.1665, 0.6664, 0.0557], ["Ga", 0.3314, 0.0004, 0.0552], ["Ga", 0.1667, 0.1652, 0.0529], ["Ga", 0.3336, 0.4993, 0.0549], ["Ga", 0.4995, 0.8319, 0.056], ["Ga", 0.4988, 0.3322, 0.0541], ["Ga", 0.667, 0.6661, 0.0551], ["Ga", 0.8349, 0.9988, 0.0556], ["Ga", 0.6664, 0.1691, 0.0553], ["Ga", 0.8333, 0.4987, 0.055], ["Ga", 0.9999, 0.8338, 0.0547], ["Ga", 0.0032, 0.3355, 0.0549], ["N", 0.0, 0.5, 0.0685], ["N", 0.1667, 0.8333, 0.0685], ["N", 0.0, 0.0, 0.0685], ["N", 0.1667, 0.3333, 0.0685], ["N", 0.3333, 0.6667, 0.0685], ["N", 0.3333, 0.1667, 0.0685], ["N", 0.5, 0.5, 0.0685], ["N", 0.6667, 0.8333, 0.0685], ["N", 0.5, 0.0, 0.0685], ["N", 0.6667, 0.3333, 0.0685], ["N", 0.8333, 0.6667, 0.0685], ["N", 0.8333, 0.1667, 0.0685], ["Ga", 0.0, 0.5, 0.1099], ["Ga", 0.1667, 0.8333, 0.1099], ["Ga", 0.0, 0.0, 0.1099], ["Ga", 0.1667, 0.3333, 0.1099], ["Ga", 0.3333, 0.6667, 0.1099], ["Ga", 0.3333, 0.1667, 0.1099], ["Ga", 0.5, 0.5, 0.1099], ["Ga", 0.6667, 0.8333, 0.1099], ["Ga", 0.5, 0.0, 0.1099], ["Ga", 0.6667, 0.3333, 0.1099], ["Ga", 0.8333, 0.6667, 0.1099], ["Ga", 0.8333, 0.1667, 0.1099], ["N", 0.1667, 0.6667, 0.1235], ["N", 0.3333, 1.0, 0.1235], ["N", 0.1667, 0.1667, 0.1235], ["N", 0.3333, 0.5, 0.1235], ["N", 0.5, 0.8333, 0.1235], ["N", 0.5, 0.3333, 0.1235], ["N", 0.6667, 0.6667, 0.1235], ["N", 0.8333, 1.0, 0.1235], ["N", 0.6667, 0.1667, 0.1235], ["N", 0.8333, 0.5, 0.1235], ["N", 0.0, 0.8333, 0.1235], ["N", 1.0, 0.3333, 0.1235], ["Ga", 0.1667, 0.6667, 0.1649], ["Ga", 0.3333, 1.0, 0.1649], ["Ga", 0.1667, 0.1667, 0.1649], ["Ga", 0.3333, 0.5, 0.1649], ["Ga", 0.5, 0.8333, 0.1649], ["Ga", 0.5, 0.3333, 0.1649], ["Ga", 0.6667, 0.6667, 0.1649], ["Ga", 0.8333, 1.0, 0.1649], ["Ga", 0.6667, 0.1667, 0.1649], ["Ga", 0.8333, 0.5, 0.1649], ["Ga", 0.0, 0.8333, 0.1649], ["Ga", 1.0, 0.3333, 0.1649], ["N", 0.0, 0.5, 0.1784], ["N", 0.1667, 0.8333, 0.1784], ["N", 0.0, 0.0, 0.1784], ["N", 0.1667, 0.3333, 0.1784], ["N", 0.3333, 0.6667, 0.1784], ["N", 0.3333, 0.1667, 0.1784], ["N", 0.5, 0.5, 0.1784], ["N", 0.6667, 0.8333, 0.1784], ["N", 0.5, 0.0, 0.1784], ["N", 0.6667, 0.3333, 0.1784], ["N", 0.8333, 0.6667, 0.1784], ["N", 0.8333, 0.1667, 0.1784], ["Ga", 0.0, 0.5, 0.2199], ["Ga", 0.1667, 0.8333, 0.2199], ["Ga", 0.0, 0.0, 0.2199], ["Ga", 0.1667, 0.3333, 0.2199], ["Ga", 0.3333, 0.6667, 0.2199], ["Ga", 0.3333, 0.1667, 0.2199], ["Ga", 0.5, 0.5, 0.2199], ["Ga", 0.6667, 0.8333, 0.2199], ["Ga", 0.5, 0.0, 0.2199], ["Ga", 0.6667, 0.3333, 0.2199], ["Ga", 0.8333, 0.6667, 0.2199], ["Ga", 0.8333, 0.1667, 0.2199], ["N", 0.1667, 0.6667, 0.2334], ["N", 0.3333, 1.0, 0.2334], ["N", 0.1667, 0.1667, 0.2334], ["N", 0.3333, 0.5, 0.2334], ["N", 0.5, 0.8333, 0.2334], ["N", 0.5, 0.3333, 0.2334], ["N", 0.6667, 0.6667, 0.2334], ["N", 0.8333, 1.0, 0.2334], ["N", 0.6667, 0.1667, 0.2334], ["N", 0.8333, 0.5, 0.2334], ["N", 0.0, 0.8333, 0.2334], ["N", 1.0, 0.3333, 0.2334], ["H", 0.3333, 1.0, 0.255], ["H", 0.1667, 0.1667, 0.255], ["H", 0.3333, 0.5, 0.255], ["H", 0.5, 0.8333, 0.255], ["H", 0.6667, 0.6667, 0.255], ["H", 0.6667, 0.1667, 0.255], ["H", 0.8333, 0.5, 0.255], ["H", 0.0, 0.8333, 0.255], ["H", 1.0, 0.3333, 0.255], ["O", 0.6702, 0.7931, 0.6336], ["O", 0.0907, 0.0168, 0.6863], ["N", 0.1174, 0.2316, 0.7627], ["O", 0.6105, 0.4778, 0.9148], ["O", 0.4962, 0.2659, 0.7664], ["Si", 0.7107, 0.6689, 0.7923], ["O", 0.7725, 0.9347, 0.9131], ["Si", 0.7235, 0.5646, 0.8889], ["O", 0.2952, 0.9493, 0.6733], ["O", 0.971, 0.3575, 0.7871], ["O", 0.2603, 0.0151, 0.7246], ["O", 0.3261, 0.6821, 0.9635], ["Dy", 0.3152, 0.2685, 0.7385], ["Si", 0.1084, 0.9387, 0.8749], ["N", 0.5371, 0.2241, 0.8232], ["O", 0.1761, 0.684, 0.9191], ["O", 0.7805, 0.2088, 0.8391], ["Dy", 0.5504, 0.6171, 0.7158], ["O", 0.4361, 0.7022, 0.8387], ["O", 0.5546, 0.4371, 0.7307], ["O", 0.1983, 0.621, 0.6966], ["O", 0.59, 0.522, 0.8025], ["Si", 0.0608, 0.6414, 0.7079], ["O", 0.0441, 0.5182, 0.9628], ["O", 0.877, 0.7064, 0.7935], ["O", 0.419, 0.0214, 0.7829], ["N", 0.3587, 0.1988, 0.635], ["O", 0.1972, 0.9407, 0.9025], ["O", 0.3324, 0.5769, 0.9023], ["O", 0.1702, 0.0877, 0.8598], ["Si", 0.1794, 0.9423, 0.6948], ["Si", 0.1276, 0.7047, 0.8433], ["Dy", 0.5361, 0.5851, 0.8417], ["O", 0.6948, 0.6431, 0.6756], ["Dy", 0.3227, 0.8802, 0.7496], ["O", 0.0553, 0.7712, 0.6918], ["O", 0.1075, 0.6972, 0.7391], ["Dy", 0.9861, 0.5696, 0.7774], ["Si", 0.4203, 0.8319, 0.8472], ["O", 0.0379, 0.1951, 0.8173], ["Si", 0.243, 0.2571, 0.8698], ["O", 0.3856, 0.8241, 0.8815], ["Dy", 0.8775, 0.8648, 0.6654], ["O", 0.3651, 0.1361, 0.9591], ["Si", 0.1206, 0.1551, 0.794], ["O", 0.1368, 0.8273, 0.7822], ["Dy", 0.4032, 0.8175, 0.6666], ["O", 0.5566, 0.9815, 0.839], ["O", 0.29, 0.2493, 0.9036], ["Si", 0.0285, 0.3197, 0.7587], ["Si", 0.8579, 0.1706, 0.6634], ["O", 0.3878, 0.7027, 0.7368], ["Si", 0.5028, 0.3496, 0.6429], ["O", 0.6717, 0.2774, 0.727], ["Si", 0.6352, 0.3737, 0.7482], ["Si", 0.5846, 0.6487, 0.6523], ["O", 0.0213, 0.2637, 0.6732], ["Si", 0.5242, 0.3075, 0.8538], ["O", 0.7057, 0.7028, 0.8782], ["O", 0.1471, 0.6073, 0.8678], ["O", 0.7529, 0.8465, 0.7149], ["O", 0.8747, 0.6098, 0.9005], ["Dy", 0.0091, 0.3589, 0.8376], ["O", 0.6697, 0.8813, 0.9647], ["O", 0.7765, 0.474, 0.7638], ["O", 0.6455, 0.3439, 0.63], ["Si", 0.8244, 0.3283, 0.7112], ["Dy", 0.1641, 0.1879, 0.6545], ["N", 0.3142, 0.4429, 0.7147], ["Dy", 0.9935, 0.7761, 0.9297], ["O", 0.5103, 0.9949, 0.637], ["O", 0.5348, 0.5256, 0.9627], ["O", 0.0293, 0.5775, 0.8227], ["O", 0.2798, 0.1713, 0.7944], ["O", 0.7821, 0.9816, 0.762], ["Dy", 0.3932, 0.1302, 0.9143], ["O", 0.97, 0.4953, 0.6336], ["O", 0.8999, 0.2632, 0.7334], ["Si", 0.8062, 0.8763, 0.8841], ["O", 0.8033, 0.0127, 0.6747], ["Dy", 0.522, 0.1349, 0.6727], ["O", 0.8708, 0.6958, 0.6333], ["O", 0.2819, 0.8152, 0.8313], ["O", 0.0691, 0.8059, 0.8543], ["O", 0.5469, 0.3477, 0.6757], ["Si", 0.2633, 0.5547, 0.7249], ["Dy", 0.802, 0.0116, 0.8156], ["Si", 0.0094, 0.8535, 0.7814], ["O", 0.7397, 0.713, 0.9343], ["O", 0.8118, 0.9643, 0.8579], ["O", 0.956, 0.8737, 0.75], ["O", 0.8372, 0.1806, 0.6305], ["Dy", 0.1285, 0.4792, 0.656], ["O", 0.1294, 0.482, 0.7469], ["Dy", 0.3566, 0.4386, 0.9295], ["O", 0.5061, 0.9653, 0.7051], ["Si", 0.6125, 0.1499, 0.8455], ["O", 0.1546, 0.7931, 0.9633], ["N", 0.3986, 0.3516, 0.8534], ["Si", 0.1786, 0.6618, 0.9528], ["Si", 0.4312, 0.1635, 0.7945], ["O", 0.1396, 0.3188, 0.8672], ["O", 0.0066, 0.0128, 0.6317], ["O", 0.7056, 0.7843, 0.8125], ["Si", 0.7757, 0.8681, 0.9436], ["O", 0.2074, 0.3459, 0.9608], ["N", 0.7601, 0.219, 0.6833], ["Si", 0.6786, 0.5337, 0.9481], ["O", 0.8403, 0.6248, 0.964], ["O", 0.6879, 0.704, 0.7592], ["Dy", 0.716, 0.0304, 0.7167], ["O", 0.2913, 0.6691, 0.6327], ["Si", 0.8036, 0.8613, 0.7474], ["Dy", 0.8023, 0.5104, 0.6592], ["O", 0.9602, 0.8945, 0.8917], ["N", 0.915, 0.4947, 0.7002], ["O", 0.9343, 0.9344, 0.9589], ["N", 0.5477, 0.1925, 0.8754], ["O", 0.657, 0.3781, 0.9593], ["O", 0.1883, 0.3627, 0.6292], ["N", 0.5163, 0.503, 0.6323], ["Si", 0.2665, 0.6689, 0.893], ["O", 0.6664, 0.4714, 0.8601], ["O", 0.4842, 0.6733, 0.674], ["O", 0.015, 0.9835, 0.7987]]}, "definitions": "The barrier for holes is the channel's valence edge less the insulator's, and that for electrons is the insulator's conduction edge less the channel's. By our own rule, the glass's valence edge passes over one filled level for every 20 anions, which in oxides usually puts it 0.2 to 0.7 eV under the highest, and with nitrogen can put it further. Its conduction edge passes over up to as many empty levels that are spread over fewer than ten atoms.", "run_times": ["r²SCAN and HSE06 on the channel's crystal in our DFT code (4 atoms): 11 s on 16 vCPUs (Intel Xeon).", "melt, quench and vibrations of the glass with PET-MAD, 6 runs (109 atoms): 2,090 to 2,168 s each on 4 vCPUs (AMD EPYC).", "r²SCAN relaxation of the glass in our DFT code, 6 runs (109 atoms): 207 to 809 s each on 16 vCPUs (AMD EPYC, Intel Xeon).", "levels of the glass in our DFT code, once with HSE06 and twice with dielectric-dependent PBE0, 6 runs (109 atoms): 209 to 1,021 s each on 16 vCPUs (AMD EPYC, Intel Xeon).", "melt and quench of the insulator on the channel with PET-MAD, 10 runs (293 atoms): 909 to 2,349 s each on 16 vCPUs (AMD EPYC, Intel Xeon).", "r²SCAN relaxation of the stack in our DFT code, 10 runs (383 atoms): 430 to 835 s each on 16 vCPUs (AMD EPYC, Intel Xeon)."]}